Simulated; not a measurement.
{"step": "HCOOH* → HCOO* + H*", "covered_by": "O*, 6 in the cell, or 5.9 a nm²", "face": "Ru(0001)", "about": "Part of a network of reactions for the thermal atomic layer deposition of Ru on itself. The slab was cut from the crystal at rev-vdW-DF2's lattice (a = 2.711, c = 4.276 Å), and is 6.4 Å thick, with its lowest 50% of atoms held. In rev-vdW-DF2's tests of this slab with Cl, CO and an adatom, a finer k-mesh than the energies' moved an energy of adsorption by up to 0.01 eV (0.5%), a wider cell (where the site was the same) by 0.01 eV (0.6%), and more held layers by 0.07 eV (3.3%), where the percentages are of those energies' mean size.", "method": "Plane-wave PAW DFT in our DFT code. rev-vdW-DF2 made the structures and vibrations, from starts that learned potentials proposed, and r²SCAN+rVV10, optB88-vdW and RPBE are single points on those structures. optB88-vdW is close kin to rev-vdW-DF2, so their agreement shows little. RPBE has no dispersion, so it binds large fragments too weakly, to the slab and to each other. A star marks what is adsorbed. Energies are electronic, with no zero-point energy unless they say so. PET-MAD ran with D3 dispersion. The slab is Ru64, with its lowest 32 atoms held, in a cell of 1.02 nm² by 22.5 Å, with a dipole correction. Its k-mesh is 2×2 shifted for structures and 3×3 shifted for energies, which are extrapolated from a Gaussian smearing of 0.2 eV. Each energy had a search for lower electronic states. rev-vdW-DF2's also tested for a magnet, and the other methods have spin only where it found one. In a bond or a structure the slab's atoms are marked (s) and the layer's (l), and z is from the slab's highest atom under the layer alone. Atoms count as bonded within 1.22 times the sum of their covalent radii plus 0.1 Å, and hollows of different stacking aren't told apart. Wavenumbers are with the slab held still, so by the reduced mass the stretch of a bond to one of its atoms is too low, by up to about half where that atom is much the lighter. The layer is held still too, so the stretch of a heavy atom's bond to one of its light atoms can be several times too low. The layer's copies are spectators, and whatever the equation names is added to them. Every structure has that same count, which stay whole on the slab but are arranged anew, and its energy is taken against the layer alone, as its own search arranged it, which needn't be the lowest way. What is added can squeeze the spectators into the rest of a small cell, which can cost more than on a wide face at this coverage. Only a metal atom that is added, bare or in a complex, may bond to spectators, and not if one of its ligands is their like. Any other bond to one counts as another species, and so as another step. Whether such a layer would form, or last at a process's temperature, isn't tested here. Each reactant and product is at its lowest found, in a cell of its own with the whole layer.", "the_layer_alone_in_rev-vdW-DF2": {"copies_by_their_bonds": {"O to 3 Ru": 6}}, "search": "The learned potential PET-MAD began 18 scans and 40 guesses with the bonds half made, tried tops in 112 further arrangements of the spectators, and refined the lowest. DFT tried 3 of its lowest paths, and a lower one may exist. Moves between sites, of the spectators too, are taken to be faster than the step.", "known_errors": ["Against 15 barriers of small molecules on Ru, Rh, Ir and NiAl, derived from measurements (three are those of functionals that match molecular beams, one of them RPBE), the mean absolute error was 0.41 eV (46% of the mean size) in rev-vdW-DF2, 0.50 (55%) in r²SCAN+rVV10, 0.35 (39%) in optB88-vdW and 0.16 (18%) in RPBE. On average rev-vdW-DF2 put the 7 from the gas 0.56 eV (77%) too low, the 5 splittings on the surface 0.29 eV (31%) too low and the 3 recombinations 0.28 eV (22%) too high. In rev-vdW-DF2, 29 differences between them of over 0.2 eV (0.87 on average) were 58% off, and 86% had the right sign. So rev-vdW-DF2 missed our pass mark (0.2 eV and 25%, with differences under 50% off and 85% right in sign). RPBE met it. Trends between faces are barely tested. No measured case had a halogen, a precursor or a large ligand, or was on Mo or a silicide.", "That check is of clean faces. Among spectators only two values were checked, water's binding among O on Ru and CO's barrier to burning among O on Rh (with 0.44 of a layer, against the measured 0.5), and the mean absolute error was 0.18 eV (20% of the mean size) in rev-vdW-DF2, 0.33 (37%) in r²SCAN+rVV10, 0.18 (21%) in optB88-vdW and 0.27 (30%) in RPBE. These are too few for a pass.", "A lower arrangement may exist. A fragment that is no step's reactant has seldom had such a start.", "Of 161 random states and tops on covered faces, a search twice as long from another seed found one lower by over 0.1 eV for 29 (18%), by 1.12 eV at most, and only a higher one for 25. It found one for 1 of the 2 that had none.", "In 14 random cases with no spin in the narrower cells, VASP's r²SCAN+rVV10 gave the saddles' heights over their two ends within 0.008 eV of this program's on average (1.0% of their mean size), and 0.04 eV at worst."], "outcome": "The top is a saddle that was converged on DFT's forces, with a negative curvature along its mode. DFT relaxations from its two sides gave the structures before and after it. Those could stop at 0.05 eV/Å, so either may be a shelf and no true minimum.", "top_above_the_reactants_eV": {"covered": {"rev-vdW-DF2": 0.56, "r²SCAN+rVV10": 0.6, "optB88-vdW": 0.58, "RPBE": 0.64, "range": "0.08 eV, 13% of their mean size (0.04 eV without RPBE)"}, "clean": {"rev-vdW-DF2": 0.31, "r²SCAN+rVV10": 0.32, "optB88-vdW": 0.33, "RPBE": 0.39}}, "top_above_the_free_molecule_eV": {"covered": {"rev-vdW-DF2": -0.44, "r²SCAN+rVV10": -0.6, "optB88-vdW": -0.47, "RPBE": 0.38, "range": "0.98 eV, 207% of their mean size (0.16 eV without RPBE)", "signs": "differ, but only by RPBE's"}, "clean": {"rev-vdW-DF2": -0.53, "r²SCAN+rVV10": -0.7, "optB88-vdW": -0.54, "RPBE": 0.2}}, "top_above_the_products_eV": {"covered": {"rev-vdW-DF2": 1.02, "r²SCAN+rVV10": 1.09, "optB88-vdW": 0.98, "RPBE": 0.89, "range": "0.20 eV, 20% of their mean size (0.11 eV without RPBE)"}, "clean": {"rev-vdW-DF2": 1.39, "r²SCAN+rVV10": 1.55, "optB88-vdW": 1.39, "RPBE": 1.24}}, "reaction_energy_eV": {"covered": {"rev-vdW-DF2": -0.45, "r²SCAN+rVV10": -0.49, "optB88-vdW": -0.4, "RPBE": -0.25, "range": "0.24 eV, 60% of their mean size (0.09 eV without RPBE)", "signs": "agree"}, "clean": {"rev-vdW-DF2": -1.07, "r²SCAN+rVV10": -1.23, "optB88-vdW": -1.06, "RPBE": -0.86}}, "rise_of_the_top_from_the_clean_face_eV": {"rev-vdW-DF2": 0.09, "r²SCAN+rVV10": 0.09, "optB88-vdW": 0.07, "RPBE": 0.18, "range": "0.11 eV, 102% of their mean size (0.02 eV without RPBE)", "signs": "agree"}, "rates": {"about": "By transition-state theory, at kT/h over the highest in free energy of the top and the two sides, with no tunnelling, diffusion or count of equivalent paths. Where two fragments meet, a constant is per site, and is to be multiplied by both coverages. The adsorbate's atoms vibrate harmonically on a rigid slab, with imaginary modes and those under 50 cm⁻¹ raised to that, which understates the entropy of what is loosely bound. They leave out the layer's own vibrations and the entropy of its arrangements.", "°C": [200, 300, 400], "forward": {"rev-vdW-DF2_zero_point_change_to_the_top_eV": -0.19, "rev-vdW-DF2_prefactor_over_the_top_at_300_°C_per_s": "9.6e+12", "log10_rate_constant_per_s": {"rev-vdW-DF2": [8.9, 9.7, 10.3], "r²SCAN+rVV10": [8.5, 9.4, 10.0], "optB88-vdW": [8.8, 9.6, 10.1], "RPBE": [8.1, 9.0, 9.7], "range": [0.8, 0.7, 0.6], "range_without_RPBE": [0.4, 0.3, 0.3]}}, "backward": {"rev-vdW-DF2_zero_point_change_to_the_top_eV": -0.07, "rev-vdW-DF2_prefactor_over_the_top_at_300_°C_per_s": "6.2e+13", "log10_rate_constant_per_s": {"rev-vdW-DF2": [3.7, 5.5, 6.8], "r²SCAN+rVV10": [2.8, 4.8, 6.2], "optB88-vdW": [4.1, 5.8, 7.1], "RPBE": [5.0, 6.6, 7.7], "range": [2.2, 1.8, 1.5], "range_without_RPBE": [1.3, 1.0, 0.9]}}, "from_the_gas": {"about": "Of an ideal gas that is trapped at every collision, and then either leaves or takes this step, on 15 sites a nm². It assumes a free way to where the path begins, which may be a ready hole in the layer, so the real chance may be orders of magnitude lower.", "collisions_per_site_and_s_at_10_Pa": [12000.0, 11000.0, 10000.0], "log10_chance_per_collision_if_the_way_in_is_free": {"rev-vdW-DF2": [0.0, 0.0, -0.1], "r²SCAN+rVV10": [0.0, 0.0, 0.0], "optB88-vdW": [0.0, 0.0, 0.0], "RPBE": [-6.4, -5.8, -5.4], "range": [6.4, 5.8, 5.4], "range_without_RPBE": [0.0, 0.0, 0.1]}}}, "in_rev-vdW-DF2": {"apart": {"HCOOH*": "O to 1 Ru", "H*": "H to 3 Ru", "HCOO*": "O to 1 Ru (×2)"}, "along_the_path": {"before": {"eV_against_the_top_on_the_structures_mesh": -0.55, "parting_O4–H5_Å": 1.02, "bonded": "O to 1 Ru"}, "top": {"eV_against_the_top_on_the_structures_mesh": 0.0, "parting_O4–H5_Å": 1.79, "bonded": "O to 1 Ru; H to 2 Ru"}, "after": {"eV_against_the_top_on_the_structures_mesh": -0.59, "parting_O4–H5_Å": 2.76, "bonded": "O to 1 Ru (×2); H to 3 Ru"}}, "at_the_top": {"bonds_to_the_slab_Å": {"O1–Ru(s)": [2.04], "H5–Ru(s)": [1.83, 1.84]}, "own_bonds_Å": {"O1–C2": 1.3, "C2–H3": 1.11, "C2–O4": 1.23}, "bader_charge_e": -0.55, "bader_charges_e": {"O1": -1.09, "C2": 1.58, "H3": 0.08, "O4": -1.09, "H5": -0.03}, "work_function_eV": {"the_layer_alone": 5.8, "with_it": 5.85}, "wavenumbers_cm-1": "286i 63 83 92 206 236 359 708 815 972 1023 1226 1328 1576 2890", "to_the_nearest_spectators_Å": ["O1–O(l) 3.06", "C2–O(l) 3.32", "C2–O(l) 3.33"], "structure_Å": "O1 0.00 0.00 1.94; C2 -0.01 -0.84 2.93; H3 0.00 -0.31 3.91; O4 -0.03 -2.07 2.91; H5 0.01 -2.72 1.24; Ru(s) -0.01 -0.19 -0.10; Ru(s) 1.30 -2.61 -0.05; Ru(s) -1.30 -2.59 -0.05; O(l) 0.09 2.95 1.10; O(l) -2.65 -1.73 1.12; O(l) 2.64 -1.71 1.12"}}, "doubts": ["The barrier to getting through the layer from the gas has no estimate here, and may be what limits this step."], "run_times": ["a search for a fragment's layers with the learned potential PET-MAD (82 atoms): 707 s on 16 vCPUs (AMD EPYC).", "anneals by molecular dynamics, and relaxations with a learned potential, and not DFT (70 atoms): 83 s on one shared H100.", "relaxations with a learned potential, and not DFT (70 atoms): 1 s on one shared H100.", "rev-vdW-DF2 relaxation of a slab in our DFT code, 4 runs (70 atoms): 28 to 40 s each on 16 vCPUs (AMD EPYC).", "rev-vdW-DF2 single point on a slab in our DFT code, with a search for lower electronic states, 3 runs (70 to 75 atoms): 16 to 557 s each on 16 vCPUs (AMD EPYC).", "a search for a fragment's poses with the learned potential PET-MAD (69 atoms): 489 s on 16 vCPUs (AMD EPYC).", "a search for a step's saddles with the learned potential PET-MAD, 2 runs (69 to 75 atoms): 916 to 1,134 s each on 16 vCPUs (AMD EPYC, Intel Xeon).", "a search for a fragment's poses among spectators with the learned potential PET-MAD (75 atoms): 409 s on 16 vCPUs (Intel Xeon).", "rev-vdW-DF2 search for a saddle and its ends in our DFT code, with the learned potential PET-MAD choosing the steps (75 atoms): 1,297 s on 16 vCPUs (Intel Xeon).", "r²SCAN+rVV10 single point on a slab in our DFT code, with a search for lower electronic states, 2 runs (70 to 75 atoms): 106 to 300 s each on 16 vCPUs (AMD EPYC, Intel Xeon).", "optB88-vdW single point on a slab in our DFT code, with a search for lower electronic states, 2 runs (70 to 75 atoms): 38 to 53 s each on 16 vCPUs (AMD EPYC).", "RPBE single point on a slab in our DFT code, with a search for lower electronic states, 2 runs (70 to 75 atoms): 28 to 54 s each on 16 vCPUs (AMD EPYC).", "rev-vdW-DF2 force constants of an adsorbate by finite differences in our DFT code (75 atoms): 749 s on 16 vCPUs (Intel Xeon)."]}